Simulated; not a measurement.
{"formula": "Ga2Ge2O7", "space_group": "P2_1/c", "property": "Seebeck coefficient against doping and temperature", "of": {"carriers": "electrons"}, "method": {"name": "Boltzmann equation at a constant relaxation time, on HSE06's bands with spin–orbit coupling, as our own script fitted them to its levels and r²SCAN's", "program": "The DFT code and BoltzTraP2 26.3.1", "known_error": "In our only tests with gaps over 1 eV in r²SCAN, on three oxides and TiCoSb, whose gaps reach 2.2 eV, it fell short of all 14 measured coefficients, typically by a third. Our checks add no k-points between the lines that a note describes, so a value can occasionally be off by several times what they show, above all where many bands cross near an edge, as in a supercell."}, "notes": ["Each mass is that of one parabolic band with as many electrons and the same conductivity or Seebeck coefficient.", "The values without an axis are for grains of all orientations side by side. In so low a symmetry the axes are the conductivity's principal ones, which are found anew at each doping and temperature.", "While one sign of carrier conducts, the coefficient depends on how the relaxation time changes with energy, and not on its length. The second set of values has scattering in proportion to the density of states, which in doped crystals missed measurements by more, nearly always falling short, and sometimes had the wrong sign.", "The highest power factor is sought among the dopings of 10¹⁷ to 10²¹ per cm³ that give the coefficient the carriers' own sign, and leave the Fermi level within 0.5 eV of the gap.", "Doping only moves the Fermi level in the static crystal's bands, which is crude at 10²¹ per cm³. Phonon drag and polarons are left out, and whether the crystal can be so doped or so heated isn't calculated.", "The remaining notes are on the crystal's structure and ground state.", "The gap in r²SCAN is typically 20 to 30% too narrow, by our tests."], "caution": "Some of these results are doubtful; see the notes after them.", "structure": {"cell": {"a": 4.984, "b": 9.688, "c": 5.583, "beta": 103.08}, "sites": [["Ga", "4e", 0.3407, 0.1859, 0.6564], ["Ge", "4e", 0.1577, 0.6033, 0.323], ["O", "2a", 0, 0, 0], ["O", "4e", 0.1005, 0.2186, 0.3253], ["O", "4e", 0.3073, 0.5012, 0.1384], ["O", "4e", 0.42, 0.7096, 0.5006]], "relaxed_in": "r²SCAN", "starting_structure": "a calculated one from the Alexandria database"}, "values": {"net_doping_per_cm3": [1e+18, 1e+19, 1e+20, 1e+21], "seebeck_coefficient_microvolt_per_K": {"300 K": [-348, -164, -46, null], "600 K": [-438, -245, -88, null], "900 K": [-491, -296, -123, null]}, "seebeck_coefficient_with_scattering_by_density_of_states_microvolt_per_K": {"300 K": [-304, -126, -27, null], "600 K": [-390, -200, -56, null], "900 K": [-442, -248, -84, null]}, "seebeck_coefficient_by_axis_microvolt_per_K": {"best conducting": {"300 K": [-348, -164, -46, null], "600 K": [-438, -245, -88, null], "900 K": [-491, -296, -123, null]}, "second": {"300 K": [-348, -163, -45, null], "600 K": [-438, -245, -87, null], "900 K": [-491, -296, -123, null]}, "third": {"300 K": [-348, -164, -46, null], "600 K": [-438, -245, -88, null], "900 K": [-491, -296, -123, null]}}, "conductivity_over_relaxation_time_1e18_per_ohm_m_s": {"300 K": [0.086, 0.85, 8.0, null], "600 K": [0.084, 0.83, 7.9, null], "900 K": [0.082, 0.81, 7.7, null]}, "conductivity_over_relaxation_time_by_axis_1e18_per_ohm_m_s": {"best conducting": {"300 K": [0.089, 0.89, 8.3, null], "600 K": [0.087, 0.86, 8.2, null], "900 K": [0.085, 0.84, 8.0, null]}, "second": {"300 K": [0.086, 0.85, 8.0, null], "600 K": [0.083, 0.83, 7.8, null], "900 K": [0.081, 0.81, 7.7, null]}, "third": {"300 K": [0.084, 0.83, 7.7, null], "600 K": [0.081, 0.81, 7.6, null], "900 K": [0.079, 0.79, 7.5, null]}}, "fermi_level_above_the_conduction_band_bottom_eV": {"300 K": [-0.04, 0.04, 0.23, null], "600 K": [-0.13, 0.0, 0.22, null], "900 K": [-0.25, -0.06, 0.21, null]}, "conductivity_mass_in_electron_masses": {"300 K": [0.33, 0.33, 0.35, null], "600 K": [0.34, 0.34, 0.36, null], "900 K": [0.35, 0.35, 0.36, null]}, "seebeck_mass_in_electron_masses": {"300 K": [0.32, 0.32, 0.33, null], "600 K": [0.32, 0.32, 0.33, null], "900 K": [0.33, 0.33, 0.33, null]}, "highest_power_factor_over_relaxation_time_1e10_W_per_m_K2_s": {"300 K": 2.3, "600 K": 6.5, "900 K": 12}, "doping_at_that_power_factor_per_cm3": {"300 K": 2e+19, "600 K": 4e+19, "900 K": 9e+19}, "seebeck_coefficient_at_that_power_factor_microvolt_per_K": {"300 K": -132, "600 K": -134, "900 K": -133}, "gap_of_these_bands_eV": 4.55}, "ground_state": {"method": "r²SCAN", "program": "dft", "energy_above_hull_meV_per_atom": 56, "magnetic_order": "none"}, "notes_on_the_results": {"notes": ["The bands are r²SCAN's, corrected by a fit to HSE06's own levels at 39 k-points. Near the edges the fit misses a point that is left out of it by about 4 meV, on average.", "The bands have a gap of 4.55 eV, against a gap of 3.36 eV in r²SCAN with spin–orbit coupling.", "Within 0.3 eV of their bottom, the conduction bands have minima at Γ (one valley).", "The sums count the calculated bands' states within 1.2 eV of the band edges, with BoltzTraP2's limit on the Fermi function's argument (fd._FD_XMAX) set to 60. For the second set, our script finds the mean squared velocity at each energy in bins of 0.005 meV, on up to eight randomly shifted k-meshes.", "BoltzTraP2 interpolated the bands from 1,242 k-points that symmetry leaves distinct, and misses further points near the edges by about 1 meV. The crystal's lattice planes lie up to 9.7 Å apart, so each k-point near a band edge was put on a line of 16 across the zone, at right angles to those planes. As a check, the sums were repeated with lines of half as many, and with a Fourier series that is smoother from one line to the next, each time with other random shifts. That changes the given tables of Seebeck coefficients and conductivities by 3% or less, with a coefficient's size taken as at least 86 μV/K and at most 500.", "A null Seebeck coefficient at one doping is where the Fermi level would lie over 0.5 eV beyond the gap, which wasn't calculated.", "The remaining notes are on the crystal's structure and ground state.", "Another structure of this formula, one built by analogy in space group C2/c, lies 20 meV per atom below the crystal."]}, "run_times": {"this_property": ["r²SCAN+SOC single point with band energies, 8 runs (22 atoms, 40 k-points): from 16 s (bands at 9 k-points) to 44 s (bands at 67 k-points) on 16 vCPUs (AMD EPYC), summing to 4.1 min.", "Gaussian-process model of a hybrid's correction to the bands, 3 runs: 2 to 3 s each on 4 vCPUs (Intel Xeon), summing to 7 s.", "HSE06+SOC single point with band energies, 4 runs (22 atoms, 20 k-points, light settings): from 57 s (bands at 6 k-points) to 81 s (bands at 9 k-points) on 32 vCPUs (AMD EPYC), summing to 4.8 min.", "r²SCAN+SOC single point with band energies, 12 runs (22 atoms, 40 k-points): from 40 s (bands at 80 k-points) to 3.4 min (bands at 79 k-points) on 16 vCPUs (Intel Xeon), summing to 16 min.", "BoltzTraP2, band interpolation and Boltzmann transport, 3 runs (22 atoms, 16 bands): from 35 s (669 irreducible k-points) to 45 s (1,242 irreducible k-points) on 4 vCPUs (AMD EPYC), summing to 2.1 min.", "BoltzTraP2, band interpolation and search for valleys (22 atoms, 16 bands, 292 irreducible k-points): 5 s on 4 vCPUs (AMD EPYC).", "Together these used 8.1 vCPU-hours."]}}